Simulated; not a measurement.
{"formula": "Sc4AsO2", "space_group": "Cccm", "property": "orbital make-up of the electronic states", "method": {"name": "r²SCAN, with Löwdin's projections of the states", "program": "our DFT code", "known_error": "In our tests on 61 crystals, our DFT code and VASP agreed within 0.05 eV on a centre and 1 point on a share nine times in ten, but another choice of orbitals often changes a share by 10 to 60% of itself, and typically moves a centre by 0.1 eV, or by 0.3 for an early metal's d and 0.7 for a metal's p."}, "notes": ["Our DFT code projects the states on free atoms' orbitals, made orthogonal by Löwdin's method, and our own script averages over energy, so counts and shares are approximate.", "A shell's centre is the mean energy of the middle 80% of its filled states, over all its element's atoms, and its marks are the means around their 10% and 90% points. Its count includes its share of the bonds, so a formally empty shell has one too.", "What a shell has below the lowest energy that is counted, as in the 2s bands of N, O and F, is left out, so its count can be short.", "Energies are from the Fermi level, and states are counted down to −12 eV, or −17 for As 4s. A shell may have gaps between its marks, so its centre is a mean and needn't be a level. Weight in a distant band can pull a mark far out, and the centre too.", "Densities of states are of both spins, and are converged to about 5%, except beside narrow peaks and in dips. Those at the Fermi level are averaged over about 0.1 eV, so beside a steep edge they take in its tail.", "The rest of the states lies in shells that aren't named, such as most elements' outer s, or in no orbital, as between the atoms. Most metals' empty p shells aren't projected on, so their neighbours' counts and shares take in part of that weight.", "The d shell of Sc is wide enough to take in part of the neighbours' states, so its weight in the filled states and at the Fermi level can be too high."], "caution": "The crystal's structure or ground state is in some doubt; see the notes after the results.", "values": {"filled_shells": {"Sc 3d": {"electrons_per_atom": 1.7, "centre_eV": -2.7, "lower_mark_eV": -6.7, "upper_mark_eV": -0.3}, "As 4s": {"electrons_per_atom": 1.6, "centre_eV": -11.59, "lower_mark_eV": -11.7, "upper_mark_eV": -10.6}, "As 4p": {"electrons_per_atom": 4.1, "centre_eV": -3.52, "lower_mark_eV": -4.6, "upper_mark_eV": -2.8}, "O 2p": {"electrons_per_atom": 4.9, "centre_eV": -6.32, "lower_mark_eV": -7.0, "upper_mark_eV": -5.6}}, "states_at_the_fermi_level_per_eV_per_atom": 0.47, "mean_states_per_eV_per_atom_in_ranges_from_the_fermi_level": {"−1.5 to 0 eV": 0.47, "−0.3 to 0 eV": 0.46, "0 to 0.3 eV": 0.39, "0 to 1.5 eV": 0.61}, "shares_at_the_fermi_level_percent": {"Sc 3d": 77, "O 2p": 4, "As 4p": 3, "the rest": 16}, "states_at_the_fermi_level_per_eV_per_atom_of_its_element": {"Sc 3d": 0.63, "As 4s": 0.005, "As 4p": 0.096, "O 2p": 0.064}}, "structure": {"cell": {"a": 5.874, "b": 9.368, "c": 9.091}, "sites": [["Sc", "8k", 0.25, 0.25, 0.1672], ["Sc", "8l", 0.2239, 0.5823, 0], ["As", "4a", 0, 0, 0.25], ["O", "8l", 0.1198, 0.3737, 0]], "relaxed_in": "r²SCAN", "starting_structure": "a calculated one from the Alexandria database"}, "ground_state": {"method": "r²SCAN", "program": "our DFT code", "energy_above_hull_meV_per_atom": 110, "magnetic_order": "antiferromagnetic"}, "notes_on_the_results": {"notes": ["Within 1.5 eV of the Fermi level the density of states, per eV and atom and averaged over about 0.1 eV, is highest (0.92) at −0.60 eV. It stays above half of that from −1.03 to −0.33 eV. Within 1.5 eV of the Fermi level it is lowest (0.053) at the lower end of that range.", "The remaining notes are on the crystal's structure and ground state.", "Only some starts reach its moments, and DFT often gives such a metal moments that the real one lacks, so this one's may not be real."]}, "run_times": {"this_property": ["Our DFT code, r²SCAN single point with density of states (28 atoms, 96 k-points, 616-point k-mesh for the density of states, spin-polarised): 11 min on 16 vCPUs (Intel Xeon)."]}}